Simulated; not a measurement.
{"formula": "TiNb3Se6", "space_group": "P6_322", "property": "relaxed structure and formation energy", "method": {"name": "r²SCAN", "program": "dft", "known_error": "On compounds other than oxides and halides in our tests, it missed measured formation enthalpies by 0.06 eV per atom and volumes by 1.6% on average. Its competing phases and elements may have used any of our builds. Put on one zero, their energies agreed within 0.13 meV per atom in nine of ten, but about one magnetic run in fifty ended in another state."}, "notes": ["A learned potential took the relaxation's first steps, and DFT finished it. No distortion of lower symmetry was looked for, except any that an order of spins or orbitals brings, so the crystal may be unstable against one.", "The hull is built from a list of measured and predicted phases of these elements, in the same method. Most of those were relaxed by a learned potential and then loosely by DFT, which in a few left the potential's cell as it was.", "In our tests the cohesive energies of 22 transition metals missed by 0.4 eV per atom on average, and a compound carries its elements' errors in proportion.", "The states at the Fermi level are averaged over about 0.1 eV.", "A label such as Nb1 counts that element's sites, in the structure's order.", "The formation energy is relative to ω-Ti (lower in r²SCAN than its usual form), bcc Nb and trigonal Se.", "Our list of phases has no other structure of this formula, so none was compared.", "The relaxed crystal is itself among the listed phases, one from the Materials Project.", "Without a U, r²SCAN can turn an insulating sulfide or selenide with moments into a metal, as r²SCAN did GaV₄S₈ in our tests, though most such metals had no gap in HSE06 either.", "r²SCAN can give a metal moments that are too large, or that the real one lacks, and can choose the wrong order."], "caution": "Some of these results are doubtful; see the notes after them.", "values": {"formation_energy_eV_per_atom": -1.16, "energy_above_hull_meV_per_atom": 0, "cohesive_energy_eV_per_atom": 5.07, "band_gap_eV": 0.0, "states_at_fermi_level_per_eV_per_atom": 0.06, "unenhanced_sommerfeld_coefficient_mJ_per_K2_per_mol_of_atoms": 0.15, "density_g_per_cm3": 6.41, "volume_Å3_per_atom": 20.73, "magnetic_order": "ferromagnetic", "kind_of_order_is_decided_in_this_method": false, "net_moment_μB_per_formula_unit": 1.0, "dimensions_of_bonding": 3, "is_polar": false, "nearest_neighbours_Å": {"Ti–Se": 2.59, "Nb–Se": 2.61}, "neighbours": {"Ti": "6 Se at 2.59 Å and 2 Nb at 3.27 Å [TiSe₆ octahedron, angles 86 to 95°]", "Nb1": "6 Se at 2.61 Å and 6 Nb at 3.49 Å [NbSe₆ trigonal prism]", "Nb2": "6 Se (3 at 2.61 and 3 at 2.63 Å), 1 Ti at 3.27 Å and 6 Nb at 3.49 Å [NbSe₆ trigonal prism]", "Se": "1 Ti at 2.59 Å and 3 Nb (2 at 2.61 and 1 at 2.63 Å)"}, "lowest_mixture_of_other_formulas": [{"formula": "TiNb4Se8", "space_group": "P6_3/mmc", "share_of_atoms": 0.65, "formation_energy_eV_per_atom": -1.139, "structure_is_by_analogy": true}, {"formula": "Nb3Se4", "space_group": "P6_3/m", "share_of_atoms": 0.233, "formation_energy_eV_per_atom": -1.028, "structure_is_from": "the Materials Project"}, {"formula": "Ti3Se4", "space_group": "P6_3/m", "share_of_atoms": 0.117, "formation_energy_eV_per_atom": -1.366, "structure_is_from": "the Materials Project"}], "energy_above_that_mixture_meV_per_atom": -21}, "structure": {"cell": {"a": 6.046, "c": 13.094}, "sites": [["Ti", "2c", "1/3", "2/3", 0.25], ["Nb", "2a", 0, 0, 0], ["Nb", "4f", "1/3", "2/3", 0.5001], ["Se", "12i", 0.0026, 0.333, 0.8728]], "relaxed_in": "r²SCAN", "before_relaxation": {"source": "a calculated one from the Materials Project", "space_group": "P6_322", "cell": {"a": 6.062, "c": 13.098}, "sites": [["Ti", "2c", "1/3", "2/3", 0.25], ["Nb", "2a", 0, 0, 0], ["Nb", "4f", "1/3", "2/3", 0.5002], ["Se", "12i", 0.0027, 0.3331, 0.8725]]}}, "notes_on_the_results": {"notes": ["Through its 6 Se, Ti shares faces with 2 Nb, and corners with 12 Nb. Through its 6 Se, Nb1 shares edges with 6 Nb, and corners with 6 Ti. Through its 6 Se, Nb2 shares a face with 1 Ti, edges with 6 Nb, and corners with 3 Ti.", "The magnetic order is undecided, since the lowest states are too close to rank with confidence.", "It has no gap, as the valence and conduction bands overlap, by at least 0.21 eV."]}, "run_times": {"relaxation_and_ground_state": ["r²SCAN single point, 3 runs (20 atoms, spin-polarised): from 1.8 min (75 k-points, light settings) to 9.5 min (256 k-points) on 4 vCPUs, summing to 14 min.", "r²SCAN single point, 6 runs (spin-polarised, light settings): from 36 s (20 atoms, 192 k-points) to 2.0 min (40 atoms, 98 k-points) on 16 vCPUs, summing to 6.2 min.", "r²SCAN relaxation (20 atoms, 108 k-points, spin-polarised, 6 steps): 4.8 min on 4 vCPUs (AMD EPYC 9R05).", "r²SCAN single point (20 atoms, 147 k-points, light settings): 35 s on 4 vCPUs (Intel Xeon).", "r²SCAN single point, 12 runs (spin-polarised): from 22 s (20 atoms, 75 k-points, light settings) to 4.4 min (40 atoms, 96 k-points, light settings) on 16 vCPUs, summing to 21 min.", "r²SCAN relaxation, 3 runs (spin-polarised): from 71 s (20 atoms, 256 k-points, 2 steps) to 4.7 min (40 atoms, 54 k-points, 6 steps) on 16 vCPUs, summing to 7.3 min.", "r²SCAN single point with band energies, 4 runs (20 atoms, 256 k-points, spin-polarised): from 75 s (bands at 20 k-points) to 2.2 min (bands at 142 k-points) on 16 vCPUs, summing to 6.6 min.", "Together these used 12 vCPU-hours."]}}